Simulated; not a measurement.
{"formula": "Ca3ZnCoO6", "space_group": "C2/c", "property": "band gap and magnetic moments under pressure", "method": {"name": "r²SCAN+U (U = 2.3 eV on Co), from cells of slightly less and more volume with the shape and atoms relaxed, at 0 K", "program": "dft", "known_error": "In our tests of r²SCAN on nine mostly stiff crystals without moments, the gap's dE/d ln V was on average 1.0 eV from the measured one and its dE/dP 7 meV per GPa, though a soft crystal's error per GPa can be many times that, and those tests say nothing of a magnet's slopes."}, "notes": ["The remaining notes are on the crystal's structure and ground state.", "The crystal's structure is within 0.1 Å of space group R-3c.", "In our tests on oxides, the gap in r²SCAN with a U missed measured ones by 0.5 eV on average, and was about as often too wide as too narrow.", "r²SCAN+U can choose the wrong magnetic order, or give one to a crystal that really has none.", "With a U, an order of the d orbitals can distort a crystal far more than it really does."], "structure": {"cell": {"a": 8.734, "b": 9.015, "c": 6.344, "beta": 92.37}, "sites": [["Ca", "4e", 0, 0.1152, 0.25], ["Ca", "8f", 0.1832, 0.4322, 0.3848], ["Zn", "4e", 0, 0.7474, 0.25], ["Co", "4c", 0.25, 0.25, 0], ["O", "8f", 0.0677, 0.3517, 0.0486], ["O", "8f", 0.1301, 0.0852, 0.9197], ["O", "8f", 0.2294, 0.3152, 0.7141]], "relaxed_in": "r²SCAN+U (U = 2.3 eV on Co)", "starting_structure": "a guess, made by putting other elements into another crystal's structure, and relaxing or resizing it with learned potentials"}, "values": {"gap_slope_with_pressure_meV_per_GPa": -16.2, "gap_slope_with_log_volume_eV": 2.24, "least_direct_gap_slope_with_log_volume_eV": 2.16, "log_moment_slope_with_log_volume": 0.95, "hydrostatic_bulk_modulus_GPa": 138}, "ground_state": {"method": "r²SCAN+U", "program": "dft", "energy_above_hull_meV_per_atom": 3, "band_gap_eV": 1.56, "magnetic_order": "antiferromagnetic"}, "notes_on_the_results": {"notes": ["With 2% less and more volume (steps of 0.02 in ln V), and the shape and atoms relaxed, in the same magnetic order, the pressure changes by +2.89 and −2.64 GPa, which is a bulk modulus of 138 GPa. Each 1% of volume changes a by 0.31%, b by 0.36% and c by 0.34%, and the angles too.", "The r²SCAN+U gap changes by −46 meV when squeezed and by +44 meV when stretched, so dE/d ln V is 2.24 eV and dE/dP is −16.2 meV per GPa.", "The least direct gap changes by −44 meV when squeezed and by +43 meV when stretched, so its dE/d ln V is 2.16 eV and its dE/dP is −15.6 meV per GPa.", "The integral of the spin density's size, which is 0.13 μB per atom, changes by −1.83% when squeezed and by +1.96% when stretched, so d ln m/d ln V is 0.95.", "The remaining notes are on the crystal's structure and ground state.", "The crystal's relaxation began in space group R-3c with 22 atoms in the primitive cell, and didn't keep that symmetry."]}, "run_times": {"this_property": ["r²SCAN+U relaxation in a fixed cell, 7 runs (22 atoms, 150 k-points, spin-polarised): from 77 s (3 steps) to 2.3 min (5 steps) on 16 vCPUs (AMD EPYC), summing to 12 min.", "r²SCAN+U single point with band energies, 3 runs (22 atoms, 150 k-points, bands at 81 k-points, spin-polarised): 51 to 91 s each on 16 vCPUs (AMD EPYC), summing to 3.5 min.", "Together these used 4.2 vCPU-hours."]}}